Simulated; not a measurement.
{"formula": "TlAlGeS3", "space_group": "P2_1/m", "property": "point defect", "of": {"defect": "Mg on Al's site"}, "method": {"name": "HSE06 supercell at one k-point, with the atoms held where r²SCAN left them after a search in PBEsol, and corrected for its size", "program": "VASP 6.6.1, with our DFT code for the band gap and the permittivities, and pydefect 0.10.1 for the correction"}, "notes": ["Charges from +1 to −1 were calculated, in a supercell of 48 atoms whose images lie 10.5 Å apart. There, at one mean-value k-point, away from Γ, VASP relaxed eight defect structures with PBEsol, and then, with r²SCAN, the best at each charge that the defect held. A relaxation stops, often at its first step in the second functional, once it is predicted to gain under 4 meV more in the first or 8 meV in the second, and that gain is counted. One that runs out of steps may have up to 50 meV left. The size correction (after Kumagai and Oba) uses a static permittivity of 14 to 29 by axis.", "Only the nearest neighbours are listed, so longer bonds may be left out.", "A shallow level's depth isn't the hybrid's own, since the model takes its mass and permittivity from the study in r²SCAN.", "The remaining notes are on the crystal's structure and ground state.", "With spin–orbit coupling a gap in r²SCAN is usually too narrow, so it needn't be nearer the real one than the gap without."], "caution": "Some of these results are doubtful; see the notes after them.", "values": {"host_band_gap_eV": 1.11, "stable_charges": [0, -1], "transition_levels": [{"charges": "0/-1", "above_valence_band_eV": 0.01, "below_conduction_band_eV": 1.1, "kind": "shallow acceptor"}]}, "structure": {"cell": {"a": 8.073, "b": 3.593, "c": 10.081, "beta": 110.19}, "sites": [["Tl", "2e", 0.2228, 0.25, 0.2556], ["Al", "2e", 0.6257, 0.25, 0.1481], ["Ge", "2e", 0.1456, 0.25, 0.5592], ["S", "2e", 0.152, 0.25, 0.7917], ["S", "2e", 0.5937, 0.25, 0.9055], ["S", "2e", 0.6422, 0.25, 0.3962]], "relaxed_in": "r²SCAN", "starting_structure": "a calculated one from the Open Quantum Materials Database"}, "ground_state": {"method": "r²SCAN", "program": "our DFT code", "energy_above_hull_meV_per_atom": 59, "magnetic_order": "none"}, "notes_on_the_results": {"notes": ["VASP then ran HSE06 on two of the defect's structures and on the perfect cell, with the atoms held. Those are the states that were stable in r²SCAN or might become so, and the hybrid hasn't tested any other charge. The valence-band top is the perfect cell's highest level, moved by r²SCAN's step from its k-point to the true top, and the gap of 1.1 eV is HSE06's by our DFT code. These values leave out spin–orbit coupling, which narrows the ground state's gap by 0.20 eV.", "As the Fermi level rises through the gap, the defect's charge goes from 0 to −1. (0/−1) is shallow: no deeper state of its hole was found, and a hydrogen-like model with a calculated band mass of 0.47 free-electron masses binds it by roughly 0.014 eV. No positive state was found to be stable in the gap.", "Counting from the valence-band top, the study from r²SCAN's energies, in the same gap, has (0/−1) shallow, about 0.014 eV from the valence-band top by a hydrogen-like model.", "At a charge of −1, it has 6 S at 2.49 to 2.65 Å, where Al had 6 S at 2.37 to 2.46 Å.", "In HSE06 some of the charge is in a band at a charge of 0, so that state is left out.", "These further numbers aren't settled. A state at a charge of 0 isn't counted, since some of the charge is in a band. If it is counted, then by HSE06's own states, at 0 and −1, (0/−1) lies 0.14 eV above the valence-band top. The energy of so spread a hole depends on the cell. At its one k-point, the perfect crystal's highest filled level lies 0.17 eV below the valence-band top, and the hole gains up to 0.12 eV by exchange with itself.", "The remaining notes are on the crystal's structure and ground state.", "Without spin–orbit coupling, a narrow gap in r²SCAN of a compound of Sb, Te, Hg or Tl can be too wide as well as too narrow."], "on_the_method": {"known_error": "Only two deep acceptors' levels were checked, which were 0.06 and 0.13 eV deeper than measured."}}, "run_times": {"this_property": ["Our DFT code, r²SCAN single point, 2 runs (12 atoms): 10 s (40 k-points) and 19 s (144 k-points) on 4 vCPUs (Intel Xeon).", "Our DFT code, HSE06 single point with band energies (12 atoms, 70 k-points, bands at 5 k-points): 5.9 min on 16 vCPUs (Intel Xeon).", "Our DFT code, r²SCAN single point with band energies (12 atoms, 70 k-points, bands at 4 k-points): 11 s on 4 vCPUs (Intel Xeon).", "Our DFT code, r²SCAN DFPT Γ-point phonons, permittivity and Born charges with their ground state (12 atoms, 72 k-points, further k-points of its own for the field's response): 58 s on 16 vCPUs (AMD EPYC).", "Our DFT code, r²SCAN DFPT Γ-point phonons with their ground state (12 atoms, 336 k-points): 74 s on 16 vCPUs (Intel Xeon).", "pydefect, finite-size charge corrections, 8 runs: 2 s each on 4 vCPUs, summing to 16 s.", "Its runs, timed or not, include those on the perfect crystal, and the semilocal search for the defect's structures."]}}